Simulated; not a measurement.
{"formula": "Hf3Co6P5", "space_group": "Pmmn", "property": "relaxed structure and formation energy", "method": {"name": "r²SCAN", "program": "dft", "known_error": "On magnetic metals in our tests, it missed measured formation enthalpies by 0.08 eV per atom and volumes by 2% on average. Its competing phases and elements may have used any of our builds. Put on one zero, their energies agreed within 0.13 meV per atom in nine of ten, but about one magnetic run in fifty ended in another state."}, "notes": ["A learned potential took the relaxation's first steps, and DFT finished it. No distortion of lower symmetry was looked for, except any that an order of spins or orbitals brings, so the crystal may be unstable against one.", "The values with spin–orbit coupling rest on a further run, with no atom moved and the spins started along c. All the others leave it out.", "The hull is built from a list of measured and predicted phases of these elements, in the same method. Most of those were relaxed by a learned potential and then loosely by DFT, which in a few left the potential's cell as it was.", "In our tests the cohesive energies of 22 transition metals missed by 0.4 eV per atom on average, and a compound carries its elements' errors in proportion.", "The states at the Fermi level are averaged over about 0.1 eV.", "A label such as Hf1 counts that element's sites, in the structure's order.", "The formation energy is relative to hcp Hf, ferromagnetic fcc Co (lower in r²SCAN than its usual form) and black P (measured enthalpies usually start from red P or else from white P, which lies higher).", "Our list of phases has no other structure of this formula, so none was compared.", "r²SCAN puts the magnetic metals Cr, Fe and Co too low in energy beside many of their compounds, so one that has been made can seem unstable, most of all where that element is among its competing phases. In our tests, the formation energies of CoSb, Co₂P, Zr₂Co, HfCo₂, FeGe, FeSi and Cr₃Si lay about 0.1 to 0.2 eV per atom above measured ones, but those of Pt's alloys with Cr or Fe (CrPt₃, FePt, FePt₃ and Fe₃Pt) lay about as far below.", "r²SCAN can give a metal moments that are too large, or that the real one lacks, and can choose the wrong order."], "caution": "Some of these results are doubtful; see the notes after them.", "structure": {"origin_choice": 2, "cell": {"a": 3.583, "b": 11.179, "c": 8.841}, "sites": [["Hf", "2a", 0.25, 0.25, 0.24], ["Hf", "4e", 0.25, 0.5948, 0.2578], ["Co", "2b", 0.25, 0.75, 0.0184], ["Co", "2b", 0.25, 0.75, 0.5221], ["Co", "4e", 0.25, 0.0815, 0.4901], ["Co", "4e", 0.25, 0.5551, 0.9036], ["P", "2a", 0.25, 0.25, 0.6264], ["P", "4e", 0.25, 0.1317, 0.9703], ["P", "4e", 0.25, 0.5772, 0.6549]], "relaxed_in": "r²SCAN", "before_relaxation": {"source": "a calculated one from the Alexandria database", "space_group": "Pmmn", "origin_choice": 2, "cell": {"a": 3.583, "b": 11.192, "c": 8.95}, "sites": [["Hf", "2a", 0.25, 0.25, 0.2364], ["Hf", "4e", 0.25, 0.5941, 0.257], ["Co", "2b", 0.25, 0.75, 0.0215], ["Co", "2b", 0.25, 0.75, 0.5195], ["Co", "4e", 0.25, 0.0822, 0.4912], ["Co", "4e", 0.25, 0.5565, 0.8997], ["P", "2a", 0.25, 0.25, 0.6335], ["P", "4e", 0.25, 0.1311, 0.9686], ["P", "4e", 0.25, 0.5783, 0.6559]]}}, "values": {"formation_energy_eV_per_atom": -0.891, "energy_above_hull_meV_per_atom": 36, "cohesive_energy_eV_per_atom": 5.49, "band_gap_eV": 0.0, "states_at_fermi_level_per_eV_per_atom": 0.46, "unenhanced_sommerfeld_coefficient_mJ_per_K2_per_mol_of_atoms": 1.09, "density_g_per_cm3": 9.79, "volume_Å3_per_atom": 12.65, "magnetic_order": "ferrimagnetic", "kind_of_order_is_decided_in_this_method": false, "net_moment_μB_per_formula_unit": 0.74, "formation_energy_with_spin_orbit_eV_per_atom": -0.889, "band_gap_with_spin_orbit_eV": 0.0, "states_at_fermi_level_with_spin_orbit_per_eV_per_atom": 0.46, "dimensions_of_bonding": 3, "is_polar": false, "nearest_neighbours_Å": {"Co–P": 2.17, "Hf–P": 2.7}, "neighbours": {"Hf1": "6 P (2 at 2.73 and 4 at 2.79 Å), 10 Co (2 at 2.76, 4 at 2.90 and 4 at 3.09 Å) and 2 Hf at 3.58 Å [distorted HfP₆ trigonal prism; 1 more P at 3.42 Å]", "Hf2": "6 P (2 at 2.70, 2 at 2.73 and 2 at 2.74 Å), 8 Co at 2.74 to 3.16 Å and 3 Hf (1 at 3.47 and 2 at 3.58 Å) [HfP₆ trigonal prism; 2 more P at 3.52 to 3.59 Å]", "Co1": "4 P at 2.23 Å, 2 Co at 2.40 Å and 4 Hf (2 at 2.74 and 2 at 2.90 Å)", "Co2 and Co3": "4 P at 2.20 to 2.30 Å, 4 Co at 2.56 to 2.60 Å and 4 Hf at 2.76 to 2.91 Å [CoP₄ tetrahedron, angles 108 to 117°]", "Co4": "4 P (1 at 2.17, 1 at 2.21 and 2 at 2.28 Å), 3 Co (1 at 2.40 and 2 at 2.76 Å) and 5 Hf (2 at 2.84, 2 at 3.09 and 1 at 3.16 Å) [CoP₄ tetrahedron, angles 103 to 116°]", "P1": "4 Co (2 at 2.22 and 2 at 2.24 Å) and 4 Hf at 2.70 Å", "P2": "5 Co (1 at 2.17, 2 at 2.23 and 2 at 2.28 Å) and 3 Hf at 2.73 Å", "P3": "5 Co at 2.20 to 2.30 Å and 4 Hf (2 at 2.74 and 2 at 2.79 Å)"}, "lowest_mixture_of_other_formulas": [{"formula": "Hf2Co4P3", "space_group": "P-62m", "share_of_atoms": 0.918, "formation_energy_eV_per_atom": -0.943, "structure_is_from": "the Materials Project"}, {"formula": "CoP2", "space_group": "P2_1/c", "share_of_atoms": 0.061, "formation_energy_eV_per_atom": -0.519, "structure_is_from": "the Materials Project"}, {"formula": "HfP", "space_group": "P6_3/mmc", "share_of_atoms": 0.02, "formation_energy_eV_per_atom": -1.437, "structure_is_from": "the Materials Project"}], "energy_above_that_mixture_meV_per_atom": 36}, "notes_on_the_results": {"notes": ["Through its 6 P, Hf1 shares edges with 4 Hf and 10 Co, and corners with 8 Hf (Hf–P–Hf 136 to 144°) and 10 Co. Through its 6 P, Hf2 shares faces with 2 Hf, edges with 2 Hf and 8 Co, and corners with 6 Hf (Hf–P–Hf 135 to 144°) and 12 Co. Through its 4 P, each Co shares edges with 4 to 5 Hf and 3 to 4 Co, and corners with 3 to 8 Hf and 6 to 10 Co (Co–P–Co 104 to 146°).", "The magnetic order is undecided, since the lowest states are too close to rank with confidence."]}, "run_times": {"relaxation_and_ground_state": ["The learned potential PET-OMat, first guess at the structure, which DFT may not use (28 atoms): 8 s on 4 vCPUs (AMD EPYC).", "r²SCAN single point (28 atoms, 32 k-points, spin-polarised): 6.7 min on 4 vCPUs (Intel Xeon).", "r²SCAN single point, 3 runs (28 atoms, 96 k-points, spin-polarised, light settings): 4.4 to 5.5 min each on 32 vCPUs (Intel Xeon), summing to 15 min.", "r²SCAN relaxation, 4 runs: from 39 s (28 atoms, 126 k-points, 7 steps) to 5.9 min (56 atoms, 72 k-points, spin-polarised, 6 steps) on 16 vCPUs (Intel Xeon), summing to 12 min.", "r²SCAN single point, 82 runs: from 15 s (28 atoms, 96 k-points, light settings) to 6.0 min (28 atoms, 96 k-points, spin-polarised, light settings) on 16 vCPUs (Intel Xeon), summing to 2.2 h.", "r²SCAN single point, with its SCF unconverged, 2 runs (28 atoms, 96 k-points, spin-polarised, light settings): 8.3 to 9.5 min each on 16 vCPUs (Intel Xeon).", "r²SCAN single point with band energies (28 atoms, 240 k-points, bands at 137 k-points, spin-polarised): 2.6 min on 16 vCPUs (Intel Xeon).", "r²SCAN single point with density of states (28 atoms, 72 k-points, 576-point k-mesh for the density of states, spin-polarised): 93 s on 16 vCPUs (Intel Xeon).", "r²SCAN+SOC single point with density of states (28 atoms, 72 k-points, 576-point k-mesh for the density of states): 6.4 min on 16 vCPUs (Intel Xeon).", "Together these used 54 vCPU-hours."]}}